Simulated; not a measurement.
{"material": "amorphous SiO₂/largely crystalline HfO₂ with an oxide layer of 50% Dy and 50% Lu", "family": "dipole layers between amorphous silica and largely crystalline hafnia", "design": {"dopant": "Lu", "codopant": "Dy", "share": 50}, "added_cations_1e14_per_cm2": {"Dy": 3.63, "Lu": 3.63}, "method": "Learned potentials made this structure. NEP89 quenched the two films, and PET-MAD relaxed them, and then, with every mass set to 25 u, melted the middle of the stack at 5000 K, held it at 3200 K for 4.5 ps, cooled it to 1400 K in 9 ps and then to 100 K, and relaxed it. r²SCAN in our DFT code at 500 eV (PAW, Γ point, dipole correction) then relaxed it for up to 12 steps, towards 0.12 eV/Å. Atoms tagged 0 stayed where the potentials put them, and those tagged 2 moved as one body. The undoped stacks' and crystalline oxides' values were calculated beforehand in our DFT code, with the same PAW files. A threshold shift is the vacuum step of a blank, which is the same stack with a layer of HfO₂, less this stack's. The learned potential is poor for open 4f shells, so it melted Y in place of Dy, and only the DFT relaxation tells the two apart. There Dy is trivalent, with its 4f electrons held in the core, so their levels are left out of the gap.", "check_against_measurements": "This method missed its check: for six elements, differences between mean shifts were 0.32 V off, where 0.25 was allowed and predicting no change gives 0.44. That supports a large change's direction, and not its size. The other quantities are unchecked. Measured with Dy alone, in other stacks: about −0.25 V from a 1 nm cap, of which an unknown share reached the interface (Van Elshocht et al., Journal of Vacuum Science and Technology B 27, 209, 2009). No measured shift was compared for Lu.", "limits": "There is no silicon channel, gate metal or fixed charge, and the layer was put at the interface by hand. The potentials have no explicit long-range electrostatics. PET-MAD's energies favour large dipoles more than r²SCAN's do, so it probably exaggerates differences between layers. The slab's free faces can set its gap. The melt's height is fixed by an assumed volume for each oxide, which the added thickness mostly repeats.", "note": "This is one small glass. Its step scatters from glass to glass by 0.6 to 1.2 V, depending on the layer, so only the mean of many is a prediction. A state's shares are as our DFT code divides it among the atoms, and another division would give other shares.", "caution": "Some of these results are doubtful; see the notes after them.", "zero_of_the_shifts": "The blank only adds HfO₂ to HfO₂, which should shift nothing, yet its vacuum step lies 0.26 ± 0.05 V from that of the stack with no layer, for an unknown cause. So the zero of these shifts is unsure by about that much, and those from the blank were mostly more negative than the measured ones.", "threshold_shift_of_all_cells_V": {"mean": -0.386, "standard_error": 0.072, "cells": 128, "mean_from_the_stack_with_no_layer": -0.121}, "r2SCAN": {"vacuum_step_hafnia_less_silica_eV": 0.192, "slab_gap_eV": 3.846, "highest_filled_state_shares": {"Si": 0.0, "O": 0.93, "Hf": 0.03, "Lu": 0.03, "Dy": 0.01}, "lowest_empty_state_shares": {"Si": 0.3, "O": 0.67, "Hf": 0.0, "Lu": 0.01, "Dy": 0.02}, "threshold_shift_V": -1.72, "largest_force_left_eV_per_angstrom": 0.119, "dopants": {"Dy": {"effective_coordination_number": 5.43, "oxygen_bond_angstrom": 2.277, "share_of_its_oxygens_on_Si": 0.53, "share_of_its_oxygens_on_Hf": 0.53}, "Lu": {"effective_coordination_number": 5.8, "oxygen_bond_angstrom": 2.225, "share_of_its_oxygens_on_Si": 0.4, "share_of_its_oxygens_on_Hf": 0.6}}, "Si_O_Si_bridges": 42, "oxygens_on_one_Si": 12, "O_O_bonds": 0}, "structure_from_the_learned_potentials": {"cell_angstrom": [10.5, 10.5, 29.0], "elements": "Si O O O O O O O O O Si O Si O O Si Si Si O O O O Si O O O O O Si O O Si O O O Si Si O O O O O O O O Si O Si O O Si Si Si O Si Si Si Si O O Si O O Si O O O Si O O Si O O O Hf Hf Hf O O Hf Hf O O O O Hf O O O Hf O O Hf O O O Hf O O Hf Hf Hf O Hf O O O O Hf O Hf O O O Hf Hf O O O O Hf O Hf O Hf O O O O Hf O O O O O O O Hf O O O O Hf Hf O Lu Lu O O O Dy O O O Dy O Dy O O O Lu O Lu Dy", "tags": "10111111100010110000100100100100111111000100100010111111100011001100011121121111111122221112121212122121122122222111212221212212122211211121122211111111111111111111", "positions_angstrom": [[7.833, 1.488, 15.708], [1.604, 3.578, 8.562], [9.184, 1.762, 9.256], [0.434, 2.996, 10.852], [7.754, 4.688, 11.676], [8.119, 10.192, 10.192], [9.504, 1.153, 11.844], [6.002, 4.473, 9.89], [5.402, 9.02, 10.536], [5.848, 6.997, 8.925], [1.526, 3.075, 7.029], [8.261, 9.441, 5.298], [10.249, 1.586, 10.436], [1.726, 1.472, 6.964], [9.984, 6.303, 11.573], [0.39, 7.657, 11.504], [8.939, 3.014, 5.944], [4.393, 4.19, 6.971], [9.164, 0.213, 7.421], [5.529, 4.785, 5.913], [4.786, 1.009, 10.378], [5.599, 0.946, 6.127], [9.341, 0.075, 5.803], [10.421, 8.771, 12.565], [7.541, 5.536, 7.482], [2.897, 3.779, 6.366], [7.284, 2.174, 11.053], [0.413, 10.182, 5.542], [8.28, 0.438, 8.742], [1.947, 7.328, 11.932], [4.138, 5.215, 8.204], [7.196, 8.347, 5.93], [2.13, 4.969, 11.0], [7.614, 7.269, 12.173], [0.795, 0.44, 9.988], [4.207, 1.951, 11.576], [1.422, 9.545, 9.41], [8.808, 7.566, 17.85], [1.435, 9.415, 7.782], [3.192, 10.084, 5.893], [8.231, 4.339, 5.241], [3.882, 1.086, 12.884], [5.116, 2.912, 7.667], [6.744, 0.899, 8.456], [8.298, 6.58, 9.712], [7.1, 5.345, 5.923], [7.702, 2.66, 6.968], [7.386, 6.855, 8.426], [2.892, 9.586, 10.111], [7.171, 6.848, 5.242], [1.828, 3.584, 10.209], [5.037, 5.7, 9.434], [6.586, 3.63, 11.174], [8.632, 2.258, 14.577], [4.477, 10.036, 9.766], [8.382, 6.169, 11.286], [7.915, 0.738, 11.496], [1.708, 10.411, 6.525], [7.702, 8.119, 7.46], [9.097, 1.572, 5.152], [10.051, 2.429, 17.576], [1.736, 4.027, 14.237], [4.488, 10.1, 8.122], [6.295, 1.896, 7.265], [0.553, 8.302, 9.997], [5.22, 3.212, 11.965], [5.653, 8.899, 5.948], [4.717, 10.113, 6.513], [10.487, 3.394, 6.455], [2.944, 2.584, 10.756], [3.014, 6.085, 11.809], [4.219, 6.343, 10.683], [4.606, 5.972, 23.847], [5.89, 7.676, 18.124], [5.021, 5.702, 18.374], [6.045, 9.475, 22.321], [9.0, 9.466, 17.056], [0.61, 1.369, 18.283], [3.468, 0.982, 18.284], [7.425, 0.8, 19.782], [2.059, 7.753, 19.72], [3.483, 2.733, 16.317], [6.082, 0.749, 18.198], [6.186, 5.944, 20.077], [2.164, 5.974, 23.796], [0.795, 2.474, 22.316], [9.857, 9.474, 23.847], [4.93, 0.725, 22.03], [0.971, 5.947, 20.186], [5.013, 2.457, 17.614], [6.186, 9.42, 20.158], [10.179, 7.724, 22.033], [4.957, 9.571, 18.304], [4.931, 7.723, 22.034], [3.363, 9.251, 19.408], [10.18, 4.225, 22.031], [2.226, 4.459, 16.067], [2.164, 2.474, 23.789], [8.633, 5.838, 19.706], [8.711, 4.223, 23.424], [6.048, 2.474, 22.326], [7.706, 3.993, 19.622], [9.857, 5.974, 23.847], [7.533, 7.616, 19.506], [6.222, 2.51, 20.206], [4.93, 4.223, 22.033], [2.206, 0.722, 21.834], [4.068, 3.841, 18.823], [0.796, 5.975, 22.321], [2.165, 9.478, 23.794], [3.458, 4.222, 23.422], [7.416, 2.477, 23.803], [7.458, 4.22, 21.84], [1.482, 4.37, 18.025], [2.379, 4.363, 19.752], [0.769, 7.785, 15.996], [7.458, 0.729, 21.84], [1.544, 2.54, 20.28], [7.457, 7.724, 21.839], [4.606, 9.473, 23.845], [3.458, 0.722, 23.419], [8.736, 2.255, 19.802], [6.045, 5.973, 22.323], [6.25, 1.878, 15.843], [3.46, 7.722, 23.423], [7.415, 9.477, 23.794], [4.503, 9.523, 16.278], [2.208, 4.226, 21.835], [0.944, 9.495, 20.209], [8.71, 7.723, 23.423], [9.859, 2.472, 23.844], [10.179, 0.723, 22.029], [0.636, 5.821, 16.058], [3.869, 5.841, 16.482], [4.606, 2.471, 23.848], [3.462, 6.245, 19.511], [8.426, 9.698, 18.995], [1.981, 0.673, 19.681], [7.416, 5.975, 23.796], [1.344, 0.788, 14.281], [6.382, 4.116, 17.962], [2.208, 7.724, 21.839], [0.795, 9.474, 22.319], [8.711, 0.723, 23.424], [4.165, 9.048, 13.317], [5.472, 7.797, 12.18], [10.248, 5.796, 18.242], [7.777, 10.312, 15.491], [3.952, 6.241, 13.115], [0.417, 9.747, 16.778], [1.955, 0.962, 16.391], [9.339, 3.824, 18.018], [7.229, 10.475, 12.721], [2.214, 8.319, 14.822], [5.498, 10.488, 14.373], [0.479, 2.676, 16.2], [0.199, 2.586, 13.926], [6.269, 8.245, 14.263], [1.224, 7.52, 17.963], [8.773, 1.407, 17.108], [8.313, 8.731, 13.71], [9.401, 8.165, 15.381], [4.239, 7.589, 15.087], [2.162, 9.734, 13.05]]}, "structure_after_r2SCAN": {"cell_angstrom": [10.5, 10.5, 29.0], "elements": "Si O O O O O O O O O Si O Si O O Si Si Si O O O O Si O O O O O Si O O Si O O O Si Si O O O O O O O O Si O Si O O Si Si Si O Si Si Si Si O O Si O O Si O O O Si O O Si O O O Hf Hf Hf O O Hf Hf O O O O Hf O O O Hf O O Hf O O O Hf O O Hf Hf Hf O Hf O O O O Hf O Hf O O O Hf Hf O O O O Hf O Hf O Hf O O O O Hf O O O O O O O Hf O O O O Hf Hf O Lu Lu O O O Dy O O O Dy O Dy O O O Lu O Lu Dy", "tags": "10111111100010110000100100100100111111000100100010111111100011001100011121121111111122221112121212122121122122222111212221212212122211211121122211111111111111111111", "positions_angstrom": [[7.603, 1.576, 15.413], [1.604, 3.578, 8.562], [9.222, 1.755, 9.214], [0.462, 2.944, 10.857], [7.785, 4.648, 11.635], [8.14, 10.179, 10.163], [9.437, 1.174, 11.792], [5.95, 4.516, 9.929], [5.451, 9.034, 10.448], [5.848, 6.997, 8.925], [1.526, 3.075, 7.029], [8.261, 9.441, 5.298], [10.251, 1.556, 10.416], [1.726, 1.472, 6.964], [9.942, 6.292, 11.563], [0.308, 7.665, 11.455], [8.939, 3.014, 5.944], [4.393, 4.19, 6.971], [9.164, 0.213, 7.421], [5.529, 4.785, 5.913], [4.745, 1.013, 10.365], [5.599, 0.946, 6.127], [9.341, 0.075, 5.803], [10.297, 8.804, 12.455], [7.541, 5.536, 7.482], [2.897, 3.779, 6.366], [7.266, 2.191, 10.894], [0.413, 10.182, 5.542], [8.28, 0.438, 8.742], [1.86, 7.358, 11.885], [4.138, 5.215, 8.204], [7.196, 8.347, 5.93], [2.021, 5.027, 10.918], [7.516, 7.232, 12.085], [0.812, 0.4, 10.037], [4.192, 1.985, 11.554], [1.416, 9.511, 9.404], [8.453, 7.656, 17.556], [1.435, 9.415, 7.782], [3.192, 10.084, 5.893], [8.231, 4.339, 5.241], [3.777, 1.13, 12.83], [5.116, 2.912, 7.667], [6.744, 0.899, 8.456], [8.322, 6.564, 9.68], [7.1, 5.345, 5.923], [7.702, 2.66, 6.968], [7.386, 6.855, 8.426], [2.89, 9.549, 10.098], [7.171, 6.848, 5.242], [1.814, 3.606, 10.197], [4.998, 5.73, 9.44], [6.581, 3.63, 11.156], [8.406, 2.314, 14.263], [4.47, 10.037, 9.757], [8.352, 6.148, 11.257], [7.855, 0.77, 11.42], [1.708, 10.411, 6.525], [7.702, 8.119, 7.46], [9.097, 1.572, 5.152], [9.81, 2.556, 17.207], [1.561, 4.11, 13.87], [4.488, 10.1, 8.122], [6.295, 1.896, 7.265], [0.512, 8.275, 9.933], [5.262, 3.176, 11.993], [5.653, 8.899, 5.948], [4.717, 10.113, 6.513], [10.487, 3.394, 6.455], [3.006, 2.695, 10.701], [2.902, 6.102, 11.773], [4.111, 6.381, 10.628], [4.23, 6.033, 23.491], [5.52, 7.741, 17.776], [4.669, 5.766, 18.072], [5.669, 9.536, 21.964], [8.788, 9.556, 16.823], [0.351, 1.492, 17.916], [3.205, 1.042, 18.001], [7.14, 0.892, 19.445], [1.725, 7.814, 19.395], [3.216, 2.814, 16.033], [5.819, 0.818, 17.857], [5.84, 6.017, 19.749], [1.789, 6.035, 23.44], [0.419, 2.536, 21.959], [9.481, 9.535, 23.49], [4.554, 0.786, 21.673], [0.6, 6.009, 19.826], [4.737, 2.539, 17.344], [5.847, 9.49, 19.8], [9.803, 7.786, 21.676], [4.643, 9.677, 18.036], [4.555, 7.784, 21.677], [3.012, 9.31, 19.075], [9.805, 4.286, 21.675], [1.959, 4.54, 15.725], [1.789, 2.536, 23.432], [8.286, 5.909, 19.363], [8.335, 4.284, 23.068], [5.672, 2.535, 21.969], [7.368, 4.08, 19.298], [9.481, 6.035, 23.49], [7.176, 7.68, 19.172], [5.862, 2.573, 19.82], [4.554, 4.284, 21.676], [1.83, 0.783, 21.477], [3.729, 3.914, 18.512], [0.42, 6.036, 21.964], [1.789, 9.539, 23.437], [3.082, 4.283, 23.065], [7.04, 2.538, 23.446], [7.082, 4.281, 21.484], [1.142, 4.444, 17.66], [2.011, 4.422, 19.398], [0.58, 7.886, 15.687], [7.082, 0.79, 21.484], [1.196, 2.594, 19.934], [7.081, 7.785, 21.483], [4.23, 9.534, 23.488], [3.083, 0.783, 23.062], [8.41, 2.372, 19.51], [5.669, 6.034, 21.966], [6.021, 1.954, 15.541], [3.084, 7.784, 23.066], [7.039, 9.538, 23.437], [4.25, 9.659, 15.996], [1.832, 4.287, 21.478], [0.589, 9.561, 19.85], [8.334, 7.784, 23.067], [9.483, 2.534, 23.488], [9.803, 0.784, 21.672], [0.414, 5.928, 15.648], [3.563, 5.918, 16.2], [4.23, 2.532, 23.491], [3.106, 6.304, 19.194], [8.155, 9.779, 18.733], [1.644, 0.726, 19.343], [7.04, 6.036, 23.439], [1.16, 0.893, 13.974], [6.055, 4.21, 17.633], [1.832, 7.785, 21.482], [0.419, 9.535, 21.963], [8.335, 0.785, 23.067], [4.048, 9.071, 13.081], [5.367, 7.781, 12.083], [9.901, 5.887, 17.884], [7.567, 10.388, 15.244], [3.85, 6.248, 13.062], [0.215, 9.829, 16.525], [1.732, 1.046, 16.082], [9.026, 3.907, 17.648], [7.085, 10.528, 12.583], [2.08, 8.484, 14.609], [5.326, 10.535, 14.218], [0.245, 2.781, 15.836], [-0.009, 2.665, 13.608], [6.116, 8.278, 14.126], [0.914, 7.554, 17.633], [8.541, 1.505, 16.802], [8.134, 8.788, 13.545], [9.195, 8.247, 15.186], [4.081, 7.677, 14.938], [2.06, 9.819, 12.838]]}, "notes_on_the_results": {"known_limit": "Where our DFT code holds a lanthanide's 4f shell in the core, it uses pslibrary's PAW files with an added f projector. That projector was set by agreement with VASP, so a repeat in VASP isn't wholly independent. "}, "run_times": ["melt and quench of 2 cells with the learned potential PET-MAD, 64 runs (164 atoms): 3,044 to 5,144 s each on 4 vCPUs (AMD EPYC).", "r²SCAN relaxation in our DFT code, 128 runs (164 atoms): 127 to 1,263 s each on 16 vCPUs (AMD EPYC, Intel Xeon).", "HSE06 single point in our DFT code, 4 runs (164 atoms): 567 to 900 s each on 16 vCPUs (AMD EPYC)."]}